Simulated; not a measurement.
{"formula": "BiSe2", "space_group": "C2/m", "property": "point defect", "of": {"defect": "S on Se's site", "site": ["Se", "4i", 0.3126, 0, 0.3795]}, "method": {"name": "r²SCAN+rVV10 supercell at one k-point, searched from several starting structures in PBEsol, corrected for its size, and set against HSE06's band edges", "program": "VASP 6.6.1, with our DFT code for the band edges and the permittivity, and pydefect 0.10.1 for the correction"}, "notes": ["Charges from +2 to −2 were calculated, in a supercell of 48 atoms whose images lie 10.9 Å apart. There, at one mean-value k-point, away from Γ, VASP relaxed 16 defect structures with PBEsol, and then, with r²SCAN+rVV10, the best at each charge that the defect held. A relaxation stops, often at its first step in the second functional, once it is predicted to gain under 4 meV more in the first or 8 meV in the second, and that gain is counted. One that runs out of steps may have up to 50 meV left. The size correction (after Kumagai and Oba) uses a static permittivity of 16 to 101 by axis, from our DFT code's perturbation theory with r²SCAN. That functional gives this crystal a direct gap of only 0.54 eV, so the permittivity is a rough one, from a coarse k-mesh that avoids the points of high symmetry. Of two sites it is on the one that is lowest at a charge of 0, by 0.07 eV in PBEsol. Its other charges were started only there, and on another site its levels may differ.", "An electron that might trap itself beside it wasn't sought. Only the nearest neighbours are listed, so longer bonds may be left out.", "The remaining notes are on the crystal's structure and ground state.", "A crystal with this formula and space group has been made, but this one began from another, predicted structure, and needn't have the same arrangement of atoms.", "The ground state's two gaps alone don't show whether spin–orbit coupling has inverted the bands.", "Without spin–orbit coupling, the gap in r²SCAN+rVV10 of a compound of Pb, Bi or Po can be far wider than the real one, as it is in PbTe and Bi₂Te₃.", "With spin–orbit coupling a gap in r²SCAN+rVV10 is usually too narrow, unless the bands are inverted, so it needn't be nearer the real one than the gap without."], "caution": "Some of these results are doubtful; see the notes after them.", "structure": {"cell": {"a": 10.944, "b": 4.174, "c": 9.276, "beta": 127.7}, "sites": [["Bi", "4i", 0.0419, 0, 0.3251], ["Se", "4i", 0.3126, 0, 0.3795], ["Se", "4i", 0.4181, 0, 0.0426]], "relaxed_in": "r²SCAN+rVV10", "starting_structure": "a calculated one from the Alexandria database"}, "values": {"host_band_gap_eV": 0.79, "stable_charges": [0], "transition_levels": [], "formation_energy_with_fermi_level_at_valence_band_top_eV": {"0": 0.03}, "formation_energy_with_fermi_level_in_mid_gap_eV": 0.03, "growth_for_these_energies": {"favours_the_defect": "most", "chemical_potentials_from_elements_at_0_K_eV": {"S": -0.03, "Se": 0.0}, "in_equilibrium_with": ["the phases into which the crystal would decompose, in its place", "solid Bi₂Se₃ from the Materials Project", "solid Bi₂Se₂S (structure by analogy)"]}}, "ground_state": {"method": "r²SCAN+rVV10", "program": "our DFT code", "energy_above_hull_meV_per_atom": 41, "magnetic_order": "none"}, "notes_on_the_results": {"notes": ["Aligned by the mean electrostatic potential, HSE06's valence-band top lies 0.18 eV below r²SCAN+rVV10's, and its conduction-band bottom 0.11 eV above r²SCAN+rVV10's, whose gap is 0.50 eV with the supercell's settings. These values leave out spin–orbit coupling, which narrows the ground state's gap by 0.36 eV. Unless it is said below, a deep level stays put while those edges move, so its depth changes by that edge's shift.", "The defect is neutral at every Fermi level, with no level in the gap.", "At a charge of 0, it has 3 Bi at 2.56 to 2.92 Å and 1 Se at 3.23 Å, where Se had 3 Bi at 2.68 to 3.01 Å and 1 Se at 3.26 Å.", "These energies put the crystal 41 meV per atom above its competing phases of other formulas, so it is taken as level with them, which narrows the chemical potentials' range or fixes them.", "The remaining notes are on the crystal's structure and ground state.", "Another structure of this formula, one from the Materials Project in space group C2/m too but with its atoms arranged differently, lies 26 meV per atom below the crystal."], "on_the_method": {"known_error": "This sort of defect wasn't checked systematically, but donors' levels deeper than 0.1 eV were 0.4 eV from measured ones on average, and anion vacancies' 0.6 eV; formation energies were 0.5 eV off for Schottky and Frenkel pairs, nearly all in halides, and a like calculation of neutral oxygen vacancies was 0.8 eV off."}}, "run_times": {"this_property": ["Our DFT code, r²SCAN single point, 2 runs (6 atoms): 7 s (72 k-points) and 15 s (240 k-points) on 4 vCPUs (AMD EPYC).", "Our DFT code, r²SCAN single point with band energies (6 atoms, 160 k-points, bands at 226 k-points): 12 s on 16 vCPUs (AMD EPYC).", "Our DFT code, r²SCAN single point with band energies, 2 runs (6 atoms, 160 k-points): 14 s (bands at 60 k-points) and 18 s (bands at 101 k-points) on 4 vCPUs (AMD EPYC).", "Our DFT code, HSE06 single point with band energies (6 atoms, 108 k-points, bands at 9 k-points): 2.4 min on 16 vCPUs (Intel Xeon).", "Our DFT code, r²SCAN single point with band energies (6 atoms, 135 k-points, bands at 4 k-points): 14 s on 4 vCPUs (Intel Xeon).", "Our DFT code, r²SCAN DFPT permittivity and Born charges with their ground state (6 atoms, 60 k-points): 2.0 min on 16 vCPUs (Intel Xeon).", "Our DFT code, r²SCAN DFPT Γ-point phonons with their ground state (6 atoms, 60 k-points): 3.4 min on 16 vCPUs (Intel Xeon).", "pydefect, finite-size charge corrections, 12 runs: 2 to 5 s each on 4 vCPUs (Intel Xeon), summing to 32 s.", "Its runs, timed or not, include those on the perfect crystal, and any on an element, but not those behind its hull of competing phases."]}}